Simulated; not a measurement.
{"material": "amorphous SiO₂/largely crystalline HfO₂ with an oxide layer of 50% Ce and 50% Mg", "family": "dipole layers between amorphous silica and largely crystalline hafnia", "design": {"dopant": "Ce", "codopant": "Mg", "share": 50}, "added_cations_1e14_per_cm2": {"Ce": 3.63, "Mg": 3.63}, "method": "Learned potentials made this structure. NEP89 quenched the two films, and PET-MAD relaxed them, and then, with every mass set to 25 u, melted the middle of the stack at 5000 K, held it at 3200 K for 4.5 ps, cooled it to 1400 K in 9 ps and then to 100 K, and relaxed it. r²SCAN at 500 eV (PAW, Γ point, dipole correction) then relaxed it for up to 12 steps, towards 0.12 eV/Å. Atoms tagged 0 stayed where the potentials put them, and those tagged 2 moved as one body. The undoped stacks' and crystalline oxides' values were calculated beforehand in the DFT code, with the same PAW files. A threshold shift is the vacuum step of a blank, which is the same stack with a layer of HfO₂, less this stack's.", "check_against_measurements": "This method missed its check: for six elements, differences between mean shifts were 0.32 V off, where 0.25 was allowed and predicting no change gives 0.44. That supports a large change's direction, and not its size. The other quantities are unchecked. No measured shift was compared for Ce.", "limits": "There is no silicon channel, gate metal or fixed charge, and the layer was put at the interface by hand. The potentials have no explicit long-range electrostatics. PET-MAD's energies favour large dipoles more than r²SCAN's do, so it probably exaggerates differences between layers. The slab's free faces can set its gap. The melt's height is fixed by an assumed volume for each oxide, which the added thickness mostly repeats.", "note": "This is one small glass. Its step scatters from glass to glass by 0.6 to 1.2 V, depending on the layer, so only the mean of many is a prediction. A state's shares are as the DFT code divides it among the atoms, and another division would give other shares.", "zero_of_the_shifts": "The blank only adds HfO₂ to HfO₂, which should shift nothing, yet its vacuum step lies 0.26 ± 0.05 V from that of the stack with no layer, for an unknown cause. So the zero of these shifts is unsure by about that much, and those from the blank were mostly more negative than the measured ones.", "threshold_shift_of_all_cells_V": {"mean": -0.422, "standard_error": 0.064, "cells": 125, "mean_from_the_stack_with_no_layer": -0.147}, "r2SCAN": {"vacuum_step_hafnia_less_silica_eV": -1.268, "slab_gap_eV": 1.615, "highest_filled_state_shares": {"O": 0.96, "Si": 0.0, "Hf": 0.04, "Ce": 0.0, "Mg": 0.0}, "lowest_empty_state_shares": {"O": 0.04, "Si": 0.0, "Hf": 0.0, "Ce": 0.96, "Mg": 0.0}, "threshold_shift_V": 0.269, "largest_force_left_eV_per_angstrom": 0.072, "dopants": {"Ce": {"effective_coordination_number": 3.97, "oxygen_bond_angstrom": 2.187, "share_of_its_oxygens_on_Si": 0.25, "share_of_its_oxygens_on_Hf": 0.69}, "Mg": {"effective_coordination_number": 4.36, "oxygen_bond_angstrom": 2.028, "share_of_its_oxygens_on_Si": 0.24, "share_of_its_oxygens_on_Hf": 0.88}}, "Si_O_Si_bridges": 42, "oxygens_on_one_Si": 13, "O_O_bonds": 0}, "structure_from_the_learned_potentials": {"cell_angstrom": [10.5, 10.5, 29.0], "elements": "O O Si Si Si Si O Si O O O Si O O O O O O O O Si Si Si Si O O O O O O O Si O O O O O O Si O Si O O O Si Si Si Si O O Si Si Si O O O Si O O O O O O Si Si Si O O O O O O Hf O O O Hf O Hf O O Hf Hf O Hf O O O O Hf O Hf Hf O O O O O O O O O O O O O O O O Hf O O Hf Hf O Hf O O O O Hf Hf Hf O Hf Hf Hf Hf O O O O O O Hf O O O O Hf Hf O O Hf Ce Mg O Mg O Mg O Ce Ce O O Mg O O O O Ce O O O", "tags": "01000011111001110101001001000010001001101101101111101111101100010011000011211122222122212221112211222121211111121222211212121221121122211211212111111111111111111111", "positions_angstrom": [[1.488, 1.186, 7.094], [3.836, 1.312, 10.348], [5.208, 3.607, 6.438], [2.001, 6.512, 8.659], [0.108, 1.765, 7.788], [2.524, 10.424, 6.868], [1.001, 6.396, 12.316], [0.802, 1.806, 13.271], [3.612, 3.388, 11.62], [4.186, 0.095, 12.443], [3.875, 8.621, 15.652], [10.142, 4.735, 8.088], [2.964, 9.984, 8.387], [5.506, 8.43, 12.599], [4.639, 9.346, 10.188], [0.529, 0.684, 14.441], [0.076, 7.246, 5.294], [7.467, 5.793, 14.043], [6.92, 10.474, 6.306], [2.888, 8.463, 12.173], [5.449, 0.636, 6.64], [6.545, 5.991, 6.579], [4.382, 4.786, 11.671], [3.738, 6.014, 6.303], [5.057, 3.62, 8.054], [6.683, 3.835, 9.998], [7.717, 6.801, 5.824], [5.443, 2.107, 5.961], [2.614, 6.814, 5.47], [1.752, 9.341, 5.936], [2.282, 7.091, 10.107], [5.653, 4.68, 9.117], [9.348, 0.839, 7.279], [1.266, 7.563, 7.663], [9.522, 7.615, 10.095], [9.539, 5.99, 7.268], [3.376, 6.123, 7.888], [9.084, 8.553, 16.391], [8.209, 3.793, 10.435], [9.103, 8.836, 6.409], [4.316, 9.143, 11.749], [0.294, 1.757, 9.389], [10.342, 3.314, 7.308], [7.434, 3.099, 13.893], [7.203, 4.492, 13.157], [9.23, 7.217, 6.223], [3.789, 1.763, 12.003], [5.275, 3.107, 17.768], [4.648, 5.311, 10.159], [9.18, 4.49, 9.375], [9.789, 1.285, 10.573], [4.172, 0.146, 9.265], [2.372, 6.966, 11.715], [2.813, 10.403, 17.495], [9.492, 10.25, 10.353], [7.903, 8.438, 13.877], [7.006, 9.075, 12.659], [7.96, 9.428, 8.503], [2.306, 1.554, 12.75], [8.477, 2.216, 10.53], [6.523, 4.466, 6.012], [3.907, 4.44, 5.875], [3.986, 0.092, 6.12], [8.641, 8.952, 9.93], [1.427, 7.761, 6.046], [8.323, 10.082, 7.077], [8.296, 4.621, 11.868], [3.553, 6.027, 12.23], [5.176, 6.732, 6.112], [1.083, 5.178, 8.699], [6.45, 5.825, 8.23], [5.37, 0.556, 8.26], [9.295, 4.402, 18.139], [6.384, 7.497, 16.747], [7.448, 4.336, 21.883], [0.095, 0.775, 17.664], [7.558, 1.326, 19.488], [4.691, 8.936, 18.478], [7.449, 8.117, 23.262], [0.454, 6.87, 21.681], [3.949, 4.342, 21.893], [5.7, 5.452, 22.167], [3.947, 8.12, 23.268], [9.356, 5.435, 19.98], [5.699, 0.208, 22.175], [0.449, 4.341, 21.893], [9.199, 1.571, 23.655], [4.26, 1.892, 18.205], [2.198, 1.576, 23.662], [3.949, 2.872, 23.286], [5.699, 1.573, 23.653], [7.984, 6.859, 15.68], [9.53, 9.514, 18.091], [1.993, 5.724, 20.061], [2.199, 9.268, 23.699], [2.199, 4.02, 23.706], [6.734, 2.799, 18.388], [4.74, 2.149, 13.437], [9.195, 4.016, 23.704], [0.452, 9.595, 21.883], [3.941, 1.623, 21.7], [3.106, 6.583, 17.492], [2.197, 6.826, 23.646], [9.92, 6.575, 14.698], [7.447, 1.618, 21.697], [8.088, 5.478, 17.069], [0.858, 8.442, 18.474], [9.185, 2.682, 19.284], [5.911, 6.49, 19.588], [3.924, 0.158, 19.206], [7.003, 0.176, 12.754], [3.937, 6.871, 21.682], [6.782, 1.262, 14.355], [0.451, 8.118, 23.267], [5.701, 9.264, 23.694], [2.199, 0.214, 22.18], [7.449, 9.591, 21.876], [0.504, 5.581, 17.895], [2.462, 3.801, 16.57], [3.947, 9.595, 21.883], [0.268, 6.814, 19.593], [0.449, 2.871, 23.287], [2.414, 8.462, 17.101], [9.2, 6.821, 23.635], [0.428, 1.591, 19.583], [9.199, 5.452, 22.167], [2.198, 5.458, 22.171], [2.515, 4.8, 18.351], [5.824, 0.3, 20.084], [5.702, 4.018, 23.705], [7.597, 10.251, 18.2], [2.101, 0.345, 20.057], [5.697, 6.824, 23.633], [0.451, 1.623, 21.7], [7.449, 2.869, 23.283], [1.637, 2.97, 18.899], [9.309, 0.245, 20.048], [9.198, 9.261, 23.692], [8.981, 8.021, 19.347], [9.905, 9.425, 14.667], [9.2, 0.208, 22.176], [10.271, 8.831, 12.841], [7.447, 6.864, 21.679], [3.801, 3.301, 14.894], [0.866, 4.957, 15.198], [2.338, 1.869, 17.277], [5.699, 4.633, 12.584], [5.548, 9.222, 16.617], [10.061, 3.527, 16.512], [9.941, 1.755, 15.849], [4.581, 4.478, 18.321], [9.481, 7.022, 12.298], [3.24, 10.278, 14.591], [10.365, 1.513, 12.026], [1.213, 8.916, 15.567], [5.09, 6.381, 17.782], [7.612, 8.646, 11.202], [5.361, 3.258, 16.143], [5.448, 0.225, 15.399], [2.836, 1.655, 15.417], [6.773, 8.206, 19.65], [0.449, 3.205, 13.956], [8.53, 0.574, 15.152], [2.75, 4.849, 14.322]]}, "structure_after_r2SCAN": {"cell_angstrom": [10.5, 10.5, 29.0], "elements": "O O Si Si Si Si O Si O O O Si O O O O O O O O Si Si Si Si O O O O O O O Si O O O O O O Si O Si O O O Si Si Si Si O O Si Si Si O O O Si O O O O O O Si Si Si O O O O O O Hf O O O Hf O Hf O O Hf Hf O Hf O O O O Hf O Hf Hf O O O O O O O O O O O O O O O O Hf O O Hf Hf O Hf O O O O Hf Hf Hf O Hf Hf Hf Hf O O O O O O Hf O O O O Hf Hf O O Hf Ce Mg O Mg O Mg O Ce Ce O O Mg O O O O Ce O O O", "tags": "01000011111001110101001001000010001001101101101111101111101100010011000011211122222122212221112211222121211111121222211212121221121122211211212111111111111111111111", "positions_angstrom": [[1.488, 1.186, 7.094], [3.845, 1.348, 10.315], [5.208, 3.607, 6.438], [2.001, 6.512, 8.659], [0.108, 1.765, 7.788], [2.524, 10.424, 6.868], [0.97, 6.435, 12.34], [0.825, 1.863, 13.241], [3.733, 3.479, 11.494], [4.066, 0.17, 12.436], [3.952, 8.895, 15.681], [10.142, 4.735, 8.088], [2.964, 9.984, 8.387], [5.45, 8.526, 12.626], [4.619, 9.372, 10.218], [0.703, 0.686, 14.378], [0.076, 7.246, 5.294], [7.553, 5.935, 13.991], [6.92, 10.474, 6.306], [2.82, 8.515, 12.166], [5.449, 0.636, 6.64], [6.545, 5.991, 6.579], [4.42, 4.904, 11.644], [3.738, 6.014, 6.303], [5.057, 3.62, 8.054], [6.662, 3.818, 10.013], [7.717, 6.801, 5.824], [5.443, 2.107, 5.961], [2.614, 6.814, 5.47], [1.752, 9.341, 5.936], [2.248, 7.103, 10.108], [5.653, 4.68, 9.117], [9.348, 0.839, 7.279], [1.266, 7.563, 7.663], [9.489, 7.629, 10.088], [9.539, 5.99, 7.268], [3.376, 6.123, 7.888], [9.068, 8.77, 16.348], [8.195, 3.812, 10.435], [9.103, 8.836, 6.409], [4.243, 9.204, 11.77], [0.283, 1.76, 9.388], [10.342, 3.314, 7.308], [7.429, 3.244, 13.939], [7.206, 4.616, 13.166], [9.23, 7.217, 6.223], [3.81, 1.865, 11.942], [5.21, 3.411, 17.71], [4.735, 5.446, 10.156], [9.167, 4.496, 9.372], [9.786, 1.292, 10.573], [4.172, 0.146, 9.265], [2.328, 7.013, 11.716], [2.812, 10.669, 17.402], [9.453, 10.268, 10.35], [7.851, 8.574, 13.853], [6.957, 9.156, 12.615], [7.96, 9.428, 8.503], [2.33, 1.84, 12.708], [8.486, 2.244, 10.587], [6.523, 4.466, 6.012], [3.907, 4.44, 5.875], [3.986, 0.092, 6.12], [8.615, 8.969, 9.926], [1.427, 7.761, 6.046], [8.323, 10.082, 7.077], [8.258, 4.675, 11.851], [3.557, 6.117, 12.204], [5.176, 6.732, 6.112], [1.083, 5.178, 8.699], [6.45, 5.825, 8.23], [5.37, 0.556, 8.26], [9.291, 4.662, 18.08], [6.412, 7.751, 16.78], [7.394, 4.68, 21.786], [0.078, 1.031, 17.57], [7.497, 1.616, 19.391], [4.675, 9.2, 18.479], [7.394, 8.461, 23.165], [0.399, 7.214, 21.584], [3.894, 4.686, 21.796], [5.645, 5.796, 22.069], [3.892, 8.464, 23.171], [9.298, 5.75, 19.878], [5.644, 0.552, 22.078], [0.394, 4.685, 21.795], [9.144, 1.915, 23.558], [4.199, 2.186, 18.116], [2.143, 1.92, 23.565], [3.894, 3.216, 23.189], [5.644, 1.917, 23.555], [7.965, 7.096, 15.639], [9.481, 9.808, 18.012], [1.947, 6.046, 19.968], [2.144, 9.612, 23.602], [2.144, 4.364, 23.608], [6.671, 3.079, 18.311], [4.776, 2.226, 13.374], [9.14, 4.36, 23.607], [0.397, 9.939, 21.785], [3.886, 1.966, 21.602], [3.114, 6.842, 17.433], [2.143, 7.169, 23.549], [9.908, 6.862, 14.682], [7.393, 1.962, 21.6], [8.071, 5.671, 16.972], [0.819, 8.738, 18.404], [9.133, 2.961, 19.211], [5.871, 6.727, 19.582], [3.884, 0.456, 19.133], [6.939, 0.26, 12.636], [3.882, 7.215, 21.585], [6.864, 1.358, 14.242], [0.396, 8.462, 23.17], [5.646, 9.608, 23.597], [2.144, 0.558, 22.083], [7.394, 9.935, 21.779], [0.472, 5.87, 17.804], [2.464, 4.12, 16.466], [3.892, 9.939, 21.786], [0.226, 7.109, 19.501], [0.394, 3.215, 23.19], [2.415, 8.698, 17.093], [9.145, 7.165, 23.537], [0.377, 1.869, 19.484], [9.144, 5.796, 22.069], [2.144, 5.802, 22.074], [2.466, 5.082, 18.279], [5.774, 0.626, 19.989], [5.647, 4.362, 23.608], [7.528, 10.52, 18.085], [2.055, 0.664, 19.956], [5.642, 7.168, 23.536], [0.396, 1.967, 21.603], [7.394, 3.213, 23.186], [1.557, 3.272, 18.798], [9.251, 0.53, 19.938], [9.143, 9.605, 23.595], [8.922, 8.324, 19.276], [9.992, 9.493, 14.602], [9.146, 0.552, 22.078], [10.232, 8.919, 12.754], [7.392, 7.208, 21.582], [3.827, 3.498, 14.764], [0.799, 5.087, 15.11], [2.291, 2.16, 17.201], [5.672, 4.774, 12.668], [5.644, 9.526, 16.665], [10.078, 3.736, 16.479], [9.986, 1.994, 15.649], [4.524, 4.752, 18.331], [9.434, 7.093, 12.275], [3.293, 10.504, 14.629], [10.406, 1.476, 12.013], [1.282, 8.99, 15.513], [5.069, 6.629, 17.756], [7.572, 8.654, 11.187], [5.289, 3.651, 16.101], [5.547, 0.494, 15.407], [2.854, 1.92, 15.368], [6.738, 8.453, 19.602], [0.272, 3.155, 14.017], [8.64, 0.701, 14.969], [2.572, 4.827, 14.082]]}, "run_times": ["melt and quench of 2 cells with the learned potential PET-MAD, 64 runs (164 atoms): 2,116 to 5,305 s each on 4 vCPUs (AMD EPYC, Intel Xeon).", "r²SCAN relaxation, 128 runs (164 atoms): 418 to 20,547 s each on 16 vCPUs (AMD EPYC, Intel Xeon).", "HSE06 single point, 4 runs (164 atoms): 503 to 865 s each on 16 vCPUs (AMD EPYC, Intel Xeon)."]}